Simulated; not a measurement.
{"formula": "Ni7PdSi8", "space_group": "P-1", "property": "a calculation that gave no result", "of": {"calculation": "a search for hops in a learned potential", "settings": {"ion": "Si", "by": "vacancy"}}, "method": {"name": "a search for hops in a learned potential, for the crystal as relaxed in r²SCAN", "program": "UPET 0.3.1, and the DFT code"}, "structure": {"cell": {"a": 7.653, "b": 7.67, "c": 8.481, "alpha": 114.39, "beta": 114.27, "gamma": 94.95}, "sites": [["Ni", "2i", 0.029, 0.3393, 0.3773], ["Ni", "2i", 0.1616, 0.9668, 0.6213], ["Ni", "2i", 0.2247, 0.9147, 0.1267], ["Ni", "2i", 0.2777, 0.5907, 0.8701], ["Ni", "2i", 0.3405, 0.5273, 0.3751], ["Ni", "2i", 0.4137, 0.2195, 0.1277], ["Ni", "2i", 0.4686, 0.1564, 0.6196], ["Pd", "2i", 0.0921, 0.2783, 0.8748], ["Si", "2i", 0.064, 0.6349, 0.382], ["Si", "2i", 0.1118, 0.1894, 0.1309], ["Si", "2i", 0.1414, 0.0673, 0.3821], ["Si", "2i", 0.2111, 0.622, 0.1345], ["Si", "2i", 0.3063, 0.8897, 0.8744], ["Si", "2i", 0.3629, 0.4448, 0.6257], ["Si", "2i", 0.4016, 0.3053, 0.8747], ["Si", "2i", 0.4418, 0.8598, 0.6236]], "relaxed_in": "r²SCAN", "starting_structure": "an ordered model of a disordered alloy, made by putting other elements into a structure from the Materials Project or the Crystallography Open Database and relaxing it with the learned potential PET-OMat"}, "ground_state": {"method": "r²SCAN", "program": "dft", "energy_above_hull_meV_per_atom": 21, "magnetic_order": "none"}, "notes_on_the_results": {"notes": ["No barrier is given for Si by vacancies, since the lowest path that was found between Si's own sites needs a hop of 2.67 Å, while Ni's lie 2.24 Å from them, so that a cycle of jumps through those, which isn't tried, may be lower. So DFT had no sound path to calculate. The search ran in the learned potential PET-MAD, in a supercell of 64 atoms that repeats every 8.8 Å, with the crystal's lattice held. The vacancy and its saddles were then relaxed again in a cell of 256 atoms (15.3 Å), whose energies are given. The vacancy is lowest at Si4. It is 0.09 eV higher at Si7, 0.27 eV higher at Si2, 0.27 eV higher at Si3 and 0.34 eV higher at Si1. Energies are counted from the vacancy's lowest form. The vacancy's lowest hops are one from Si7 to Si7, of 2.66 Å, with its saddle at 0.76 eV; one from Si3 to Si2, of 2.60 Å, at 1.02 eV; one from Si2 to Si2, of 2.64 Å, at 1.04 eV; one from Si7 to Si6, of 2.67 Å, at 1.06 eV; one from Si3 to Si6, of 2.62 Å, at 1.25 eV. Of 64 candidate hops, 40 were followed to a saddle. As the potential relaxes them, without DFT, the hops that it followed to a saddle cross the crystal along [112] at 1.25 eV, which fails a check and may be far off. That figure doesn't count as a value. Every barrier, place, length and energy here, but the perfect crystal's, comes from structures that the learned potential relaxed and DFT didn't. Within one search, any second potential only recalculates the energies, with no atom moved, and its figures aren't given here."]}, "run_times": {"this_calculation": ["The learned potential PET-MAD, relaxations and nudged elastic bands for a vacancy's hops, then single points of the smaller cell in PET-OMat (63 atoms, at least 40 paths, minima and saddles relaxed again with 255 atoms): 27 min on 16 vCPUs (Intel Xeon)."]}}